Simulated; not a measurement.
{"formula": "HfNbMn4", "space_group": "P-3m1", "property": "magnetic ground state among collinear orders", "method": {"name": "r²SCAN", "program": "dft", "known_error": "On metals of V to Ni other than oxides and halides in our tests, it told rightly whether a magnet has a net moment or is an antiferromagnet in 82 of 96, made strong magnets' net moments 14% too large on average, and gave moments to 13 of 22 that have no magnetic order. Its competing phases and elements may have used any of our builds. Put on one zero, their energies agreed within 0.13 meV per atom in nine of ten, but about one magnetic run in fifty ended in another state."}, "notes": ["The moments are spins alone, and a site's is that within a sphere whose radius is about 0.4 of its atom's shortest bond.", "A label such as Mn1 counts that element's sites, in the structure's order.", "The values with spin–orbit coupling rest on a further run, with no atom moved and the spins started along c. All the others leave it out.", "Plain r²SCAN's moments in the antiferromagnetic metals that we tested were about right where the measured ones are large, but 1 to 2 μB too high where those are about 2 μB or less. Plain r²SCAN also gives moments, small or large, to many metals that have no magnetic order.", "r²SCAN's large moments on Mn made several metals' volumes over 5% too large in our tests."], "caution": "Some of these results are doubtful; see the notes after them.", "values": {"magnetic_order": "antiferromagnetic", "kind_of_order_is_decided_in_this_method": true, "net_moment_μB_per_formula_unit": 0.0, "site_moments_μB": {"Hf": [0.17, -0.17], "Nb": [0.11, -0.11], "Mn1": [3.07, -3.07], "Mn2": [2.96, -2.96], "Mn3": [3.04, -3.04, 2.98, -2.98]}, "with_spin_orbit": {"sizes_of_spin_moments_μB": {"Hf": 0.17, "Mn": {"from": 2.95, "to": 3.07}}}, "without_it_on_the_same_k_points": {"sizes_of_spin_moments_μB": {"Hf": 0.17, "Mn": {"from": 2.96, "to": 3.07}}}, "list_of_orders": [{"order": "the ground state's order (spins opposed in all of the Mn2–Mn3 pairs at 2.48 Å, 2/3 of the Mn3–Mn3 pairs at 2.53 Å and all of the Mn1–Mn3 pairs at 2.53 Å)", "energy_meV_per_magnetic_atom": -25}, {"order": "spins opposed in all of the Mn2–Mn3 pairs at 2.48 Å, none of the Mn3–Mn3 pairs at 2.53 Å and all of the Mn1–Mn3 pairs at 2.53 Å", "energy_meV_per_magnetic_atom": 0}, {"order": "spins opposed in 5/6 of the Mn2–Mn3 pairs at 2.48 Å, 1/3 of the Mn3–Mn3 pairs at 2.53 Å and 5/6 of the Mn1–Mn3 pairs at 2.53 Å", "energy_meV_per_magnetic_atom": 24}]}, "structure": {"cell": {"a": 5.089, "c": 8.16}, "sites": [["Hf", "2d", "1/3", "2/3", 0.0718], ["Nb", "2d", "1/3", "2/3", 0.4353], ["Mn", "1a", 0, 0, 0], ["Mn", "1b", 0, 0, 0.5], ["Mn", "6i", 0.1714, 0.8286, 0.7468]], "relaxed_in": "r²SCAN", "starting_structure": "a calculated one, made by putting other elements into a structure from the Materials Project or the Crystallography Open Database and relaxing it with the learned potential PET-OMat"}, "ground_state": {"method": "r²SCAN", "program": "dft", "energy_above_hull_meV_per_atom": 4}, "notes_on_the_results": {"notes": ["By their coarse meshes of k-points, the list's energies can be several meV off.", "Spins are opposed in 2/3 of the Mn3–Mn3 pairs at 2.47 Å and in all of the Mn2–Mn3 pairs at 2.52 Å.", "This is the lowest state found from 30 collinear starts. The list's distances and energies, per Mn, are from rougher runs with fewer k-points, on the structure relaxed from parallel spins. With the two compared states relaxed and with the full k-points, this state lies 68 meV per Mn below the state that parallel spins led to. Some spins of a parallel start turned over by themselves, so there is no relaxed parallel state to compare with. The list leaves out further states, from +33 up.", "By our own fit to the orders' energies, the couplings compete. So a non-collinear order, which this search leaves out, may be lower.", "In its magnetic order, a distortion strains the crystal by up to 1.4% and shifts atoms by up to 0.09 Å, which is averaged out in the structure that is given."]}}